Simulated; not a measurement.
{"formula": "MnCu3Au2", "space_group": "Fddd", "property": "relaxed structure and formation energy", "method": {"name": "r²SCAN", "program": "our DFT code", "known_error": "On magnetic metals in our tests, it missed measured formation enthalpies by 0.08 eV per atom and volumes by 2% on average. Its competing phases and elements may have used any of our builds. Put on one zero, their energies agreed within 0.13 meV per atom in nine of ten, but about one magnetic run in fifty ended in another state."}, "notes": ["A learned potential took the relaxation's first steps, and DFT finished it. No distortion of lower symmetry was looked for, except any that an order of spins or orbitals brings, so the crystal may be unstable against one.", "The values with spin–orbit coupling rest on a further run, with no atom moved and the spins started along c. All the others leave it out. In our tests on six compounds, our DFT code and VASP differed by 0.01 eV per atom on average in the coupling's effect on the formation energy.", "The hull is built from a list of measured and predicted phases of these elements, in the same method. Most of those were relaxed by a learned potential and then loosely by DFT, which in a few left the potential's cell as it was.", "In our tests the cohesive energies of 22 transition metals missed by 0.4 eV per atom on average, and a compound carries its elements' errors in proportion.", "The states at the Fermi level are averaged over about 0.1 eV.", "A label such as Cu1 counts that element's sites, in the structure's order.", "The crystal's relaxation began in space group C2/c with 12 atoms in the primitive cell, and ended within 0.03 Å of the higher symmetry of space group Fddd.", "The formation energy is relative to antiferromagnetic δ-Mn (lower in r²SCAN than its usual form), fcc Cu and fcc Au.", "Our list of phases has no other structure of this formula, so none was compared.", "r²SCAN can give a metal moments that are too large, or that the real one lacks, and can choose the wrong order."], "structure": {"origin_choice": 2, "cell": {"a": 5.354, "b": 7.871, "c": 16.117}, "sites": [["Mn", "8a", 0.125, 0.125, 0.125], ["Cu", "8b", 0.125, 0.125, 0.625], ["Cu", "16g", 0.125, 0.125, 0.4645], ["Au", "16g", 0.125, 0.125, 0.2983]], "relaxed_in": "r²SCAN", "before_relaxation": {"source": "a calculated one from the Alexandria database", "space_group": "C2/c", "cell": {"a": 5.404, "b": 7.93, "c": 8.515, "beta": 107.37}, "sites": [["Mn", "4e", 0, 0.1268, 0.25], ["Cu", "4e", 0, 0.6225, 0.25], ["Cu", "8f", 0.1611, 0.3756, 0.0733], ["Au", "8f", 0.1709, 0.1253, 0.5957]]}}, "values": {"formation_energy_eV_per_atom": -0.104, "energy_above_hull_meV_per_atom": 45, "cohesive_energy_eV_per_atom": 3.73, "band_gap_eV": 0.0, "states_at_fermi_level_per_eV_per_atom": 0.31, "unenhanced_sommerfeld_coefficient_mJ_per_K2_per_mol_of_atoms": 0.74, "density_g_per_cm3": 12.51, "volume_Å3_per_atom": 14.15, "magnetic_order": "antiferromagnetic", "kind_of_order_is_decided_in_this_method": true, "net_moment_μB_per_formula_unit": 0.0, "formation_energy_with_spin_orbit_eV_per_atom": -0.12, "band_gap_with_spin_orbit_eV": 0.0, "states_at_fermi_level_with_spin_orbit_per_eV_per_atom": 0.32, "dimensions_of_bonding": 3, "is_polar": false, "nearest_neighbours_Å": {"Cu–Cu": 2.59, "Cu–Au": 2.68, "Mn–Cu": 2.68}, "neighbours": {"Mn": "6 Cu (2 at 2.68 and 4 at 2.78 Å) and 6 Au (4 at 2.68 and 2 at 2.79 Å) [cuboctahedron]", "Cu1": "6 Cu (2 at 2.59 and 4 at 2.78 Å), 2 Mn at 2.68 Å and 4 Au at 2.68 Å [cuboctahedron]", "Cu2": "5 Cu (1 at 2.59, 2 at 2.64 and 2 at 2.78 Å), 5 Au (3 at 2.68 and 2 at 2.74 Å) and 2 Mn at 2.78 Å [cuboctahedron]", "Au": "7 Cu (5 at 2.68 and 2 at 2.74 Å), 3 Mn (2 at 2.68 and 1 at 2.79 Å) and 2 Au at 2.84 Å [cuboctahedron]"}, "lowest_mixture_of_other_formulas": [{"formula": "MnAu2", "space_group": "I4/mmm", "share_of_atoms": 0.5, "formation_energy_eV_per_atom": -0.299, "structure_is_from": "the Materials Project"}, {"formula": "Cu", "share_of_atoms": 0.5}], "energy_above_that_mixture_meV_per_atom": 45}, "run_times": {"relaxation_and_ground_state": ["The learned potential PET-OMat, first guess at the structure, which DFT may not use (12 atoms): 11 s on 4 vCPUs (AMD EPYC).", "Our DFT code, r²SCAN single point (12 atoms, 48 k-points, spin-polarised): 18 s on 4 vCPUs (AMD EPYC).", "Our DFT code, r²SCAN single point, 15 runs (spin-polarised, light settings): from 11 s (12 atoms, 216 k-points) to 52 s (24 atoms, 120 k-points) on 16 vCPUs, summing to 8.0 min.", "Our DFT code, r²SCAN relaxation, 4 runs (spin-polarised): from 58 s (12 atoms, 252 k-points, 10 steps) to 2.6 min (24 atoms, 300 k-points, 4 steps) on 16 vCPUs (AMD EPYC), summing to 5.5 min.", "Our DFT code, r²SCAN single point with band energies, 2 runs (24 atoms, 300 k-points, bands at 146 k-points, spin-polarised): 2.4 to 2.8 min each on 16 vCPUs (AMD EPYC).", "Our DFT code, r²SCAN single point with density of states (24 atoms, 60 k-points, 480-point k-mesh for the density of states, spin-polarised): 1.7 min on 16 vCPUs (AMD EPYC).", "Our DFT code, r²SCAN+SOC single point with density of states (24 atoms, 60 k-points, 480-point k-mesh for the density of states): 7.4 min on 16 vCPUs (AMD EPYC).", "Together these used 7.4 vCPU-hours."]}}